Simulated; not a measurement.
{"formula": "LuSCl", "space_group": "Pmmn", "property": "electric field gradients and quadrupole couplings", "method": {"name": "r²SCAN+rVV10", "program": "dft", "known_error": "In our tests on 74 crystals, 83 quadrupole couplings of various elements lay typically 10% from the measured ones, and within 25% four times in five, though small ones can be far off."}, "notes": ["The gradients are for atoms at rest. Vzz is the tensor's principal value of largest size. A coupling is the size of eQVzz/h, for the isotope's tabulated quadrupole moment Q (Stone, IAEA, INDC(NDS)-0833, 2021).", "Spin–orbit coupling is left out, which can move the gradients at and beside Lu. In our tests it moved some heavy elements' by next to nothing, and Bi's in Bi₂Se₃ by over half.", "The remaining notes are on the crystal's structure and ground state.", "The gap in r²SCAN+rVV10 is typically 20 to 30% too narrow, by our tests."], "caution": "The crystal's structure or ground state is in some doubt; see the notes after the results.", "values": {"sites": {"Lu": {"Vzz_1e21_V_per_m2": -4.03, "asymmetry": 0.23, "isotope": "175Lu", "quadrupole_coupling_size_MHz": 340, "highest_NQR_line_MHz": 72.4}, "S": {"Vzz_1e21_V_per_m2": 1.14, "asymmetry": 0.59, "isotope": "33S", "quadrupole_coupling_size_MHz": 1.91, "highest_NQR_line_MHz": 1.01}, "Cl": {"Vzz_1e21_V_per_m2": -4.45, "asymmetry": 0.59, "Vzz_axis": "along b", "isotope": "35Cl", "quadrupole_coupling_size_MHz": 8.79, "highest_NQR_line_MHz": 4.65}}}, "structure": {"origin_choice": 2, "cell": {"a": 3.858, "b": 5.252, "c": 7.427}, "sites": [["Lu", "2a", 0.25, 0.25, 0.1488], ["S", "2b", 0.25, 0.75, 0.1018], ["Cl", "2b", 0.25, 0.75, 0.6171]], "relaxed_in": "r²SCAN+rVV10", "starting_structure": "a calculated one, made by putting other elements into a structure from the Materials Project or the Crystallography Open Database and relaxing it with the learned potential PET-OMat"}, "ground_state": {"method": "r²SCAN+rVV10", "program": "dft", "energy_above_hull_meV_per_atom": 0, "magnetic_order": "none"}, "notes_on_the_results": {"notes": ["By Löwdin's projections, Cl's p orbital along the axis of Vzz holds 1.85 electrons, and the two across it 1.78 each on average. These counts move charge from anions to cations, so they compare only between sites with like neighbours, and to about 0.03 electron. In our tests an imbalance of under 0.2 electron followed the gradient poorly.", "The remaining notes are on the crystal's structure and ground state.", "Learned potentials relaxed some other structures of this formula and put them higher, and DFT didn't calculate them, so one may still be lower."]}, "run_times": {"this_property": ["r²SCAN+rVV10 single point with electric field gradients (6 atoms, 240 k-points): 11 s on 4 vCPUs (AMD EPYC).", "r²SCAN+rVV10 single point (6 atoms, 240 k-points): 14 s on 4 vCPUs (AMD EPYC).", "Together these used 1.7 vCPU-minutes."]}}